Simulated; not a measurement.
{"formula": "LuIr2", "space_group": "Fd-3m", "property": "relaxed structure and ground state", "method": {"name": "AM05", "program": "VASP 6.6.1", "in_general": "The crystal is relaxed with density functional theory in VASP, a plane-wave PAW code, using AM05, a GGA functional, with spin. DFT starts from a learned potential's guess (PET-MAD or PET-OMat) where that lies near the starting structure, and from the starting structure too where the guess goes far. A few collinear magnetic orders are tried wherever a moment survives, and the relaxation keeps the starting symmetry unless such an order lowers it. All this is at 0 K, for perfectly ordered crystals, without zero-point energy, spin–orbit coupling, a Hubbard U or long-range dispersion forces. VASP gives the energies, forces and stresses, and our own optimiser moves the atoms and the cell, with the stress corrected for the finite cutoff."}, "structure": {"origin_choice": 2, "cell": {"a": 7.418}, "sites": [["Lu", "8a", 0.125, 0.125, 0.125], ["Ir", "16d", 0.5, 0.5, 0.5]], "relaxed_in": "AM05", "starting_structure": "a measured one from the Crystallography Open Database", "before_relaxation": {"space_group": "Fd-3m", "origin_choice": 2, "cell": {"a": 7.453}, "sites": [["Lu", "8a", 0.125, 0.125, 0.125], ["Ir", "16d", 0.5, 0.5, 0.5]]}}, "values": {"volume_Å3_per_atom": 17.0, "density_g_per_cm3": 18.21, "formation_energy_eV_per_atom": -0.744, "band_gap_eV": 0.0, "magnetic_order": "none"}, "measured": ["Measured at an unlisted temperature: a = 7.453 Å (Takano et al., Solid State Communications 61, 611, 1987; COD 1522985). The relaxed volume is 1.4% smaller."], "notes_on_the_results": {"notes": ["Relaxed LuIr₂: space group Fd-3m, 6 atoms in the primitive cell, 17.00 Å³ per atom, 18.21 g/cm³", "Neighbours: Lu has 12 Ir at 3.08 Å and 4 Lu at 3.21 Å. Ir has 6 Ir at 2.62 Å and 6 Lu at 3.08 Å [icosahedron].", "Formation energy: −0.744 eV per atom, from hcp Lu (space group P6_3/mmc) and fcc Ir (space group Fm-3m).", "Magnetism: no moments. No lower state came from starting with parallel or opposed spins.", "Band gap (AM05): none, so it is a metal. The density of states at the Fermi level, averaged over about 0.1 eV, is 0.57 per eV per atom."]}, "run_times": {"this_calculation": ["VASP, AM05 single point, 9 runs: from 27 s (6 atoms, 4×4×4 k-mesh, spin-polarised, light settings) to 3.5 min (12 atoms, 108 k-points, spin-polarised, light settings) on 16 vCPUs, summing to 8.8 min.", "The learned potential PET-OMat, finite-difference Hessian to precondition DFT's relaxation (6 atoms): 11 s on 4 vCPUs (Intel Xeon).", "VASP, AM05 relaxation (6 atoms, 6×6×6 k-mesh, 3 steps): 61 s on 16 vCPUs (Intel Xeon).", "VASP, AM05 single point with band energies (6 atoms, 432 k-points, bands at 45 k-points): 55 s on 16 vCPUs (AMD EPYC).", "Together these used 2.9 vCPU-hours."]}}